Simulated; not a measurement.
{"formula": "CaBi2O6", "space_group": "P4_2/mnm", "property": "lattice thermal conductivity", "of": {"temperature_K": 600}, "method": {"name": "the phonons' Boltzmann equation with three-phonon, four-phonon and isotope scattering but none by electrons, and wave-like tunnelling between branches, on forces from r²SCAN", "program": "The DFT code, phono3py 4.13 and FourPhonon 1.3, with our own scripts for the force constants", "known_error": "In our test of r²SCAN near 300 K on 7 crystals with such strongly damped phonons, it was typically a factor of 1.4 from the measured value, and mostly too low. None of those was a metal or a magnet, or held hydrogen."}, "notes": ["The crystal is taken as perfectly ordered, and any mixing of its elements on one kind of site, as in a solid solution, would usually lower the conductivity, and greatly if their masses differ widely.", "The conductivity is a mean over directions, for the perfect lattice as it is at 0 K, whether or not that survives to this temperature.", "The force constants were fitted to the forces in 66 randomly displaced supercells, without the long-range forces of Born charges, which need a gap.", "In r²SCAN the crystal has no gap, or one of under 0.1 eV. Heat that electrons carry, which is most of a good metal's, is left out, and so is their scattering of phonons. In our test, InAs, InSb and black phosphorus, whose calculated gaps are under 0.1 eV, came within 13% of their measured conductivities. Cu, TiC and θ-TaN came within 15% of the lattice's part in published calculations that have that scattering, but W was 4 times as high. Al was about 2 to 3.5 times as high as published even without it. TiN, HfN, TaC and NbC, which were checked for their high values, were 4 to 9 times as high as published lattice parts.", "The strongest bonds set the cubic forces' share, which says little of a loosely held atom.", "The carriers' medians are weighted by the heat that each mode carries, and that of the free path needn't be the product of the other two. These medians follow whichever modes still carry the heat, so more scattering can raise them.", "Branches are counted from the lowest at each wavevector.", "The phonons' mesh has 405 wavevectors, and a listed mode's share of the heat is that of all its equivalent wavevectors together. The modes nearest Γ also stand for the longer waves that the mesh misses, so their shares, and those of the lowest frequencies, depend on the mesh. The four-phonon rates are sampled at random, so the lifetime and share of a mode that is scattered mostly that way can be far off.", "Tunnelling between branches is in the conductivity, and is left out of the shares of the heat and of the medians.", "An element's sites are numbered in the order in which the structure lists them.", "The heat capacity and the diffusivity too are the vibrations' alone.", "The supercells' electrons are smeared by 0.2 eV, which weakens any anomaly that comes from the Fermi surface.", "Wavevectors q are in the reciprocal axes of the conventional cell.", "The vibrations are calculated without spin–orbit coupling, which can shift them with such heavy atoms.", "The remaining notes are on the crystal's structure and ground state.", "The ground state's two gaps alone don't show whether spin–orbit coupling has inverted the bands."], "caution": "Some of these results are doubtful; see the notes after them.", "structure": {"cell": {"a": 5.013, "c": 10.111}, "sites": [["Ca", "2a", 0, 0, 0], ["Bi", "4e", 0, 0, 0.3328], ["O", "4f", 0.3178, 0.3178, 0], ["O", "8j", 0.2979, 0.2979, 0.3214]], "relaxed_in": "r²SCAN", "starting_structure": "a guess, made by putting other elements into another crystal's structure, and relaxing or resizing it with learned potentials"}, "values": {"conductivity_W_per_m_K": 4.0, "conductivity_by_axis_W_per_m_K": {"a": 4.1, "b": 4.1, "c": 3.9}, "isotopically_pure_conductivity_W_per_m_K": 4.0, "conductivity_in_100_nm_grains_W_per_m_K": 3.0, "conductivity_by_axis_within_one_100_nm_grain_W_per_m_K": {"a": 3.2, "b": 3.2, "c": 2.6}, "frequency_below_which_heat_is_carried_in_100_nm_grains_cm-1": {"50%": 66, "90%": 197}, "percent_of_heat_by_the_lowest_three_branches_in_100_nm_grains": 59, "lattice_thermal_diffusivity_mm2_per_s": 1.4, "isochoric_heat_capacity_MJ_per_m3_K": 2.76, "heat_carriers": {"median_free_path_nm": 24, "median_speed_km_per_s": 2.6, "median_lifetime_ps": 7.6, "percent_of_heat_capacity_that_carries_half_the_heat": 0.95}, "frequency_below_which_heat_is_carried_cm-1": {"50%": 55, "90%": 164}, "percent_of_heat_by_frequency_cm-1": {"0 to 25": 11, "25 to 50": 32, "50 to 75": 26, "75 to 100": 13, "100 to 125": 5, "125 to 150": 2, "150 to 175": 2, "175 to 200": 2, "200 to 225": 1, "225 to 250": 1, "over 250": 5}, "percent_of_heat_by_branch": {"1": 33, "2": 23, "3": 12, "4": 4, "5": 4, "6": 5, "7 to 54": 18}, "modes_that_carry_the_most_heat": [{"branch": 1, "at": "q = (1/9, 0, 0)", "equivalent_wavevectors": 4, "frequency_cm-1": 20, "speed_km_per_s": 2.6, "lifetime_ps": 80, "percent_of_heat": 4.9}, {"branch": 3, "at": "q = (0, 0, 1/5)", "equivalent_wavevectors": 2, "frequency_cm-1": 39, "speed_km_per_s": 5.8, "lifetime_ps": 33, "percent_of_heat": 4.2}, {"branch": 2, "at": "q = (1/9, 0, 1/5)", "equivalent_wavevectors": 8, "frequency_cm-1": 36, "speed_km_per_s": 3.8, "lifetime_ps": 15, "percent_of_heat": 3.0}, {"branch": 2, "at": "q = (2/9, 1/9, 1/5)", "equivalent_wavevectors": 16, "frequency_cm-1": 55, "speed_km_per_s": 3.4, "lifetime_ps": 11, "percent_of_heat": 2.7}, {"branch": 1, "at": "q = (1/9, 0, 1/5)", "equivalent_wavevectors": 8, "frequency_cm-1": 27, "speed_km_per_s": 2.7, "lifetime_ps": 26, "percent_of_heat": 2.7}, {"branch": 1, "at": "q = (0, 0, 1/5)", "equivalent_wavevectors": 2, "frequency_cm-1": 17, "speed_km_per_s": 2.6, "lifetime_ps": 97, "percent_of_heat": 2.5}, {"branch": 2, "at": "q = (0, 0, 1/5)", "equivalent_wavevectors": 2, "frequency_cm-1": 17, "speed_km_per_s": 2.6, "lifetime_ps": 97, "percent_of_heat": 2.5}, {"branch": 2, "at": "q = (1/9, 1/9, 1/5)", "equivalent_wavevectors": 8, "frequency_cm-1": 41, "speed_km_per_s": 3.4, "lifetime_ps": 16, "percent_of_heat": 2.4}], "heat_capacity_weighted_anharmonic_linewidth_percent_of_frequency": 4.7, "cubic_forces_at_classical_thermal_displacements_percent_of_harmonic": 24, "four_phonon_percent_of_heat_carrying_phonons_scattering": 17, "tunnelling_percent_of_conductivity": 11}, "ground_state": {"method": "r²SCAN", "program": "dft", "energy_above_hull_meV_per_atom": 55, "magnetic_order": "none"}, "notes_on_the_results": {"notes": ["The conductivity would be 26% higher without four-phonon scattering, and unchanged in the relaxation-time approximation.", "Our own correction for the longest sound waves, which phono3py's mesh samples poorly, gives 11% of the conductivity.", "The grains' walls are taken to scatter every phonon. The conductivity in grains includes 0.44 W/(m K) of tunnelling, which was calculated again with the walls' scattering added to the modes' widths. The values by axis within one grain include tunnelling.", "Tunnelling isn't calculated again for the mean values without four-phonon scattering and with one isotope of each element, but is held at 0.43 W/(m K).", "By the fitted force constants, the lowest optical mode at Γ is 38 cm⁻¹, moving the atoms mostly perpendicular to c, with 100% of its kinetic energy on O (72% on O2 and 28% on O1); and the lowest mode of the waves that double the cell, at Z, is 39 cm⁻¹, moving the atoms mostly perpendicular to c, with 77% of its kinetic energy on Bi and 15% on O (12% on O2). Under 40 cm⁻¹ the fit can be off by tens of cm⁻¹, and can hide a weak instability. A mode can be low because its atoms are heavy, so these shares needn't show which atom is held most loosely.", "At 600 K its phonons are strongly damped. Heat then also shifts their frequencies, which is left out, and can change the value by a third or more.", "A separate calculation of its harmonic spectrum, by frozen waves, found no imaginary mode at its own wavevectors.", "The remaining notes are on the crystal's structure and ground state.", "Another structure of this formula, one built by analogy with a form of SrBi₂O₆, in space group P-31m, lies 27 meV per atom below the crystal.", "In r²SCAN, a gap as narrow as this crystal's is often half the real one, or less."]}, "run_times": {"this_property": ["Drawing of randomly displaced supercells: 2 s on 4 vCPUs (AMD EPYC).", "r²SCAN single point, 70 runs: from 23 s (54 atoms, 36 k-points) to 77 s (90 atoms, 30 k-points) on 16 vCPUs, summing to 53 min.", "phono3py and FourPhonon, phonon Boltzmann transport with three-phonon scattering and randomly sampled four-phonon processes, after a fit of force constants to given forces (18 atoms, 405 three-phonon q-points): 2.1 min on 16 vCPUs (AMD EPYC).", "Together these used 15 vCPU-hours."]}}